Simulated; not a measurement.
{"formula": "CaTi4(PO4)6", "space_group": "R-3", "property": "elastic stiffness", "method": {"name": "r²SCAN, from the stresses under strains of about 1% with the atoms relaxed, at 0 K", "program": "dft", "known_error": "In our tests of r²SCAN on semiconductors and insulators without moments, the bulk modulus was typically 6% from the measured one (167 crystals), and the shear modulus 4%, mostly too high (57)."}, "notes": ["The constants are the independent ones, in Voigt's notation, with x along a and y in the plane of a and b.", "The first three moduli are a polycrystal's, as Hill's means of Reuss's and Voigt's bounds, and they give the sound speeds and the Debye temperature. The hydrostatic bulk modulus is a single crystal's, in the limit of zero pressure. The minimum conductivity is Cahill's estimate of what vibrations alone would carry in the same solid fully disordered, at high temperature, and isn't the crystal's.", "An elastically stable crystal can still have unstable vibrations.", "The remaining notes are on the crystal's structure and ground state.", "In a wide-gap oxide of Ti, V, Nb, Ta, Mo or W, the gap in r²SCAN is typically 0 to 15% below the measured edge of absorption, by our tests."], "structure": {"cell": {"a": 8.402, "c": 22.045}, "sites": [["Ca", "3a", 0, 0, 0], ["Ti", "6c", 0, 0, 0.1479], ["Ti", "6c", 0, 0, 0.3583], ["P", "18f", 0.0055, 0.2873, 0.7477], ["O", "18f", 0.0015, 0.812, 0.1929], ["O", "18f", -0.0089, 0.8171, 0.9135], ["O", "18f", 0.0666, 0.2134, 0.6949], ["O", "18f", 0.0672, 0.2165, 0.4047]], "relaxed_in": "r²SCAN", "starting_structure": "a calculated one from the Materials Project"}, "values": {"bulk_modulus_GPa": 70.5, "shear_modulus_GPa": 53.8, "young_modulus_GPa": 129, "poisson_ratio": 0.2, "elastically_stable": true, "elastic_constants_GPa": {"C11": 126, "C12": 3.8, "C13": 64.5, "C33": 164, "C44": 66.0, "C14": -10.8, "C15": -1.1}, "density_g_per_cm3": 2.96, "hydrostatic_bulk_modulus_GPa": 65.1, "bulk_modulus_bounds_GPa": [65.1, 75.8], "shear_modulus_bounds_GPa": [50.1, 57.6], "universal_anisotropy_index": 0.91, "bulk_over_shear_modulus": 1.31, "young_moduli_along_x_y_z_GPa": [95.2, 95.2, 100], "linear_compressibilities_along_x_y_z_per_TPa": [7.64, 7.64, 0.08], "longitudinal_sound_speed_km_per_s": 6.93, "transverse_sound_speed_km_per_s": 4.26, "mean_sound_speed_km_per_s": 4.7, "debye_temperature_K": 598, "minimum_lattice_thermal_conductivity_W_per_m_K": 1.6}, "ground_state": {"method": "r²SCAN", "program": "dft", "energy_above_hull_meV_per_atom": 0, "magnetic_order": "none"}, "run_times": {"this_property": ["r²SCAN relaxation in a fixed cell for the elastic constants, 5 runs (35 atoms, 50 k-points): from 10 s (2 steps) to 38 s (6 steps) on 16 vCPUs (AMD EPYC), summing to 2.5 min."]}}